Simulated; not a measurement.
{"formula": "Sr2MnInS5", "space_group": "Cmc2_1", "property": "electric field gradients and quadrupole couplings", "method": {"name": "r²SCAN", "program": "dft", "known_error": "In our tests on 74 crystals, none a known magnet or with a U, 83 quadrupole couplings lay typically 10% from the measured ones, but small ones can be far off, and in four salts with nearly degenerate d orbitals Fe's Mössbauer splittings were mostly 1.6 to 3 times too large."}, "notes": ["The gradients are for atoms at rest. Vzz is the tensor's principal value of largest size. A coupling is the size of eQVzz/h, for the isotope's tabulated quadrupole moment Q (Stone, IAEA, INDC(NDS)-0833, 2021). A site's number counts its element's sites in the structure's order.", "Spin–orbit coupling is left out, which can move the gradients at and beside In. In our tests it moved some heavy elements' by next to nothing, and Bi's in Bi₂Se₃ by over half.", "The gradients are those of the magnetic state, whose order, uneven filling of the orbitals or slight distortion can give a site a gradient or an asymmetry that the structure's symmetry forbids. Where it makes a site's atoms differ, the largest is given. An NQR line leaves out the hyperfine field of that order, which would split it.", "The remaining notes are on the crystal's structure and ground state.", "r²SCAN can give a metal moments that are too large, or that the real one lacks, and can choose the wrong order."], "caution": "Some of these results are doubtful; see the notes after them.", "values": {"sites": {"Sr1": {"Vzz_1e21_V_per_m2": -6.1, "asymmetry": 0.58, "isotope": "87Sr", "quadrupole_coupling_size_MHz": 45.0, "highest_NQR_line_MHz": 7.29}, "Sr2": {"Vzz_1e21_V_per_m2": -2.03, "asymmetry": 0.7, "isotope": "87Sr", "quadrupole_coupling_size_MHz": 15.0, "highest_NQR_line_MHz": 2.39}, "Mn": {"Vzz_1e21_V_per_m2": -4.01, "asymmetry": 0.91, "isotope": "55Mn", "quadrupole_coupling_size_MHz": 32.0, "highest_NQR_line_MHz": 8.58}, "In": {"Vzz_1e21_V_per_m2": 11.7, "asymmetry": 0.8, "Vzz_axis": "towards a neighbouring S", "isotope": "115In", "quadrupole_coupling_size_MHz": 218, "highest_NQR_line_MHz": 34.3}, "S1": {"Vzz_1e21_V_per_m2": -8.34, "asymmetry": 0.6, "isotope": "33S", "quadrupole_coupling_size_MHz": 14.0, "highest_NQR_line_MHz": 7.41}, "S2": {"Vzz_1e21_V_per_m2": -8.67, "asymmetry": 0.16, "isotope": "33S", "quadrupole_coupling_size_MHz": 14.5, "highest_NQR_line_MHz": 7.3}, "S3": {"Vzz_1e21_V_per_m2": -3.01, "asymmetry": 0.56, "isotope": "33S", "quadrupole_coupling_size_MHz": 5.05, "highest_NQR_line_MHz": 2.65}, "S4": {"Vzz_1e21_V_per_m2": -3.52, "asymmetry": 0.93, "isotope": "33S", "quadrupole_coupling_size_MHz": 5.9, "highest_NQR_line_MHz": 3.35}, "S5": {"Vzz_1e21_V_per_m2": 10.8, "asymmetry": 0.21, "isotope": "33S", "quadrupole_coupling_size_MHz": 18.0, "highest_NQR_line_MHz": 9.09}}}, "structure": {"cell": {"a": 3.874, "b": 17.686, "c": 12.498}, "sites": [["Sr", "4a", 0, 0.1023, 0], ["Sr", "4a", 0, 0.1298, 0.3513], ["Mn", "4a", 0, 0.2302, 0.624], ["In", "4a", 0, 0.4373, 0.206], ["S", "4a", 0, 0.0583, 0.5876], ["S", "4a", 0, 0.2719, 0.9975], ["S", "4a", 0, 0.2954, 0.2445], ["S", "4a", 0, 0.3658, 0.6676], ["S", "4a", 0, 0.4949, 0.3796]], "relaxed_in": "r²SCAN", "starting_structure": "a calculated one from the Alexandria database"}, "ground_state": {"method": "r²SCAN", "program": "dft", "energy_above_hull_meV_per_atom": 77, "magnetic_order": "antiferromagnetic", "kind_of_order_is_decided_in_this_method": false}, "notes_on_the_results": {"notes": ["By Löwdin's projections, In's p orbital along the axis of Vzz holds 0.50 electrons, and the two across it 0.54 each on average. These counts move charge from anions to cations, so they compare only between sites with like neighbours, and to about 0.03 electron. In our tests an imbalance of under 0.2 electron followed the gradient poorly.", "At Sr1, Sr2, Mn, S1, S2, S3, S4 and S5, a coarser mesh of k-points may change the gradient by up to a quarter, or by 0.04 × 10²¹ V/m² where it is small.", "Where the asymmetry is near 1, Vzz's sign and axis say little.", "The remaining notes are on the crystal's structure and ground state.", "The magnetic order is undecided, since the lowest states are too close to rank with confidence.", "In its magnetic order, a distortion shifts atoms by up to 0.04 Å, which is averaged out in the structure that is given.", "The ground state's bands, in r²SCAN, touch or overlap only slightly, and that functional can close a real gap."]}, "run_times": {"this_property": ["r²SCAN single point with electric field gradients, 2 runs (36 atoms, spin-polarised): 65 s (60 k-points) and 2.6 min (120 k-points) on 16 vCPUs (AMD EPYC).", "r²SCAN single point (36 atoms, 120 k-points, spin-polarised): 3.4 min on 16 vCPUs (AMD EPYC).", "Together these used 1.9 vCPU-hours."]}}